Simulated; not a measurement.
{"formula": "CeCoSiN", "space_group": "P4/nmm", "property": "magnetic ground state among collinear orders", "method": {"name": "r²SCAN", "program": "dft", "known_error": "On compounds of Ce, Yb and the actinides in our tests, it told rightly whether a magnet has a net moment or is an antiferromagnet in 29 of 41, and gave moments to 30 of 43 that have no magnetic order. Its competing phases and elements may have used any of our builds. Put on one zero, their energies agreed within 0.13 meV per atom in nine of ten, but about one magnetic run in fifty ended in another state."}, "notes": ["The moments are spins alone, and a site's is that within a sphere whose radius is about 0.4 of its atom's shortest bond.", "r²SCAN leaves the 4f electron of trivalent Ce at the Fermi level, which can make an insulator a metal. A partly filled 4f shell has several states in r²SCAN, and a calculation can end in one that is up to 0.1 eV per atom above the lowest.", "r²SCAN can give a metal moments that are too large, or that the real one lacks, and can choose the wrong order.", "The moment on Ce is the spin alone, without the orbital moment, which opposes the spin and is usually larger."], "caution": "Some of these results are doubtful; see the notes after them.", "structure": {"origin_choice": 2, "cell": {"a": 3.758, "c": 8.054}, "sites": [["Ce", "2c", 0.25, 0.25, 0.3355], ["Co", "2a", 0.75, 0.25, 0], ["Si", "2c", 0.25, 0.25, 0.8525], ["N", "2c", 0.25, 0.25, 0.6307]], "relaxed_in": "r²SCAN", "starting_structure": "a calculated one from the Alexandria database"}, "values": {"magnetic_order": "antiferromagnetic", "kind_of_order_is_decided_in_this_method": true, "net_moment_μB_per_formula_unit": 0.0, "site_moments_μB": {"Ce": [0.61, -0.61], "N": [0.03, -0.03]}, "list_of_orders": [{"order": "spins opposed in half of the Ce–Ce pairs at 3.75 Å, all at 5.32 Å and half at 6.04 Å", "energy_meV_per_magnetic_atom": -12.4}, {"order": "the ground state's order (spins opposed in none of the Ce–Ce pairs at 3.75 Å, none at 5.32 Å and all at 6.04 Å)", "energy_meV_per_magnetic_atom": -12.1}, {"order": "spins opposed in half of the Ce–Ce pairs at 3.75 Å, none at 5.32 Å and all at 6.04 Å", "energy_meV_per_magnetic_atom": -10.0}, {"order": "spins opposed in 3/4 of the Ce–Ce pairs at 3.75 Å, none at 5.32 Å and half at 6.04 Å", "energy_meV_per_magnetic_atom": -9.5}, {"order": "parallel spins", "energy_meV_per_magnetic_atom": 0}]}, "ground_state": {"method": "r²SCAN", "program": "dft", "energy_above_hull_meV_per_atom": 0}, "notes_on_the_results": {"notes": ["By their coarse meshes of k-points, the list's energies can be several meV off.", "Spins are parallel out to 5.31 Å, and opposed in all of the Ce–Ce pairs at 6.02 Å and in none at 6.51 Å. The spins form (001) layers 2.6 to 5.4 Å apart, two up and two down. The pairs that N bridges at over 140° are Ce–N–Ce at 5.31 Å (168°), all parallel.", "This is the lowest state found from seven collinear starts. The list's distances and energies, per Ce, are from rougher runs with fewer k-points, on the structure relaxed from parallel spins. With the two compared states relaxed and with the full k-points, this state lies 11.6 meV per Ce below parallel spins. The order that is lowest in the list has no final run to set against this one, so the pattern of the opposed spins is in doubt. The list leaves out further states, from −1.2 up."]}}